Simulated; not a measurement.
{"formula": "V5Fe", "space_group": "Cmmm", "property": "magnetic moments under pressure", "method": {"name": "r²SCAN, from cells of slightly less and more volume with the shape and atoms relaxed, at 0 K", "program": "dft", "known_error": "In our tests of r²SCAN on three strongly magnetic metals, the net moment's fall with pressure was within 12% of the measured one in two of them, but three times too small in YFe₂, and in 29 crystals whose d ln m/d ln V was 1 or more, another meta-GGA found no magnetic order in half, and typically differed by a factor of two in the rest."}, "notes": ["The remaining notes are on the crystal's structure and ground state.", "r²SCAN puts the magnetic metals Cr, Fe and Co too low in energy beside many of their compounds, so one that has been made can seem unstable, most of all where that element is among its competing phases.", "r²SCAN can give a metal moments that are too large, or that the real one lacks, and can choose the wrong order."], "structure": {"cell": {"a": 4.159, "b": 8.862, "c": 4.116}, "sites": [["V", "2a", 0, 0, 0], ["V", "4i", 0, 0.3356, 0], ["V", "4j", 0, 0.1622, 0.5], ["Fe", "2c", 0.5, 0, 0.5]], "relaxed_in": "r²SCAN", "starting_structure": "a calculated one from the Open Quantum Materials Database"}, "values": {"log_moment_slope_with_log_volume": 13.0, "hydrostatic_bulk_modulus_GPa": 152}, "ground_state": {"method": "r²SCAN", "program": "dft", "energy_above_hull_meV_per_atom": 9, "magnetic_order": "ferrimagnetic"}, "notes_on_the_results": {"notes": ["With 2% less and more volume (steps of 0.02 in ln V), and the shape and atoms relaxed, in the same magnetic order, the pressure changes by +3.22 and −2.87 GPa, which is a bulk modulus of 152 GPa. Each 1% of volume changes a by 0.36%, b by 0.32% and c by 0.32%.", "The integral of the spin density's size, which is 0.60 μB per atom, changes by −28.43% when squeezed and by +23.70% when stretched, so d ln m/d ln V is 13.03. The net moment changes by −0.048 and +0.040 μB per formula unit."]}, "run_times": {"this_property": ["r²SCAN relaxation in a fixed cell, 10 runs (6 atoms, 1,152 k-points, spin-polarised): from 15 s (1 step) to 30 s (3 steps) on 16 vCPUs (AMD EPYC), summing to 3.7 min."]}}